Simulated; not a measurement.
{"film": "amorphous In₂O₃ (in cells of 150 atoms)", "defect": "one H in an oxygen vacancy", "series": "Single H atoms in oxygen vacancies in amorphous In₂O₃ (in cells of 150 atoms), from site to site", "method": "Plane-wave PAW DFT in our DFT code, at the one k-point (¼, ¼, ¼) and at the film's own fixed lattice. r²SCAN found the structures, with the middle of a smooth cutoff at 330 eV in the searches and then at 540 eV. HSE06, DD-PBE0 and HISS are single points at those structures, at 510 eV. DD-PBE0 has 1/ε∞ = 0.238 of exact exchange, by the film's calculated ε∞, and HISS is a double range-separated hybrid. An even number of electrons was relaxed without spin, and then tested for a lower magnetic state in r²SCAN, but in the hybrids only at saddles with a narrow gap. \"HSE06, relaxed\" is no single point, but has each structure converged again in HSE06. At each charge DFT relaxed starting structures about the site, and for a full shell that stayed there a learned potential proposed more. The lowest form at the site was taken, which needn't be the lowest in the cell. Where hops were searched, it then settled, step by step, into any lower minimum that it reaches with its electrons kept, either over less than 0.2 eV or, if that minimum is no hop away, by a way no higher than its lowest hop. Values are for the settled form unless they say otherwise. Only forms with the H on metal were searched, and a hydroxyl beside trapped electrons may lie lower, as one did by 1.1 eV in r²SCAN in a cell of amorphous SnO₂. Further electrons count as the defect's if a metal within 4.2 Å of the H has a good share of them, so their trap may be a new bond beside it. Some starts at −1 moved metals, an O or the H by 1 to 3 Å to make room for one, and how fast such a form arises is unknown. The learned potential followed up only the first round of those starts, and only where that gave a new or lower form. A formation energy has the Fermi level at the conduction edge, counts O from ½O₂ and H from ½H₂ at rest, and has Kumagai and Oba's correction for a charge's images. A level (q/q′) is the Fermi level at which those charges tie. Levels are counted from the same method's conduction edge in the perfect cell, with its atoms at rest, so a negative one is in the gap and a positive one in the band. That edge is at Γ, from a 2×2×2 mesh. Electrons that spread over more than a quarter of the atoms are the band's, and give no value. Atoms' shares and charges, lengths and harmonic wavenumbers are r²SCAN's. A free energy adds the ideal gas and three modes for each atom that comes or goes, and no other change in the film's vibrations or edges. To see whether the glass itself had relaxed, each full shell's form was undone, with any missing O put back in the best of up to 25 holes. A form one hop away wasn't, and may include such a gain. It's the end of one of the lowest few hops, and others may end lower. A metal counts as bonded to O and to H within 2.65 and 2.45 Å for In. A bond to O is broken or made if it passes that by 0.15 Å on both sides. Coordinates are in Å from the O, the vacant site, the H or the middle of two H.", "film's_making": "The film is modelled by 6 cubic and periodic cells of 150 atoms, with no surface and no hydrogen of their own. They're fully oxidised (In at +3), so no cation dopes them, and they have no carriers. A learned potential cooled each from a melt, at 30 K/ps from 1,900 to 700 K, at no pressure. 6 more of this film's cells were dropped for beginning to crystallise. r²SCAN relaxed the cells to zero pressure, though a cube keeps a shear stress, mostly of 1 to 2 GPa, and aged them: it put a vacancy (neutral, and +2) or a proton at each O, or a hydride beside each metal atom, relaxed, undid that and relaxed again, and kept forms that were over 0.04 eV lower with no O–O or metal–metal bond. A wider search can still find lower ones. A sputtered or ALD film isn't made so, and its structure may differ.", "known_errors": "A random sample of defects was repeated, across some tens of amorphous oxides of In or Sn with various other cations. At the same structures, 34 r²SCAN levels differed in VASP by 0.03 eV, and 70 formation energies by 0.05 (root mean squares; 2 and 4% of the gap). From each method's conduction edge, 136 levels lay on average 0.53 eV higher in r²SCAN than in the RPA with G₀W₀'s edge, and 0.38 higher in HSE06 (20 and 14% of G₀W₀'s gap). DD-PBE0's and HISS's differed from the RPA's by 2 and 4% of it (root mean squares), though their gaps are 19 and 23% wider. None of those was a one-electron level, or that of a hydroxyl's own search. The following tests are of the same methods in amorphous In–Ga–Zn oxides, and not in this film. At 34 sites r²SCAN's search was repeated with twice the effort and another seed. Of their 60 forms, 49 kept their energy within 0.05 eV. Seven came out lower, by up to 0.4 eV (about 30% of r²SCAN's gap), and four higher, by up to 0.75. Forms in five compositions were relaxed again in cells eight times as large, in r²SCAN at the lower cutoff and with no new search. Some bare vacancies then gave their electrons to the band, and fell by 0.4 to 1.5 eV (30% of r²SCAN's gap or more), so the small cell can hold forms that a film wouldn't. They were all three neutral ones whose filled level lay within 0.3 eV of the conduction edge, three of 13 from there to 0.7, and seven of nine at +1 within 0.6, but none of 13 deeper forms. With electrons kept at the defect, 39 levels moved by 0.05 eV (root mean square; 4% of that gap), and 81 formation energies by 0.06, but 20 others, in which more than five atoms move over 0.5 Å, by 0.18 (15%). Those tests were made before starts that rearrange the film were added at −1. With about twice the starts, that form's energy then stayed within 0.05 eV at 11 of 16 sites, fell at two, by up to 0.7 eV (about half of r²SCAN's gap), and rose at three, by up to 0.5. In cells eight times as large, 20 forms with two electrons trapped beside one H were relaxed again too. Five of the nine whose filled level lay over r²SCAN's conduction edge or within 0.3 eV of it gave them to the band, but none of 11 deeper ones. With their electrons kept, their levels moved by 0.05 eV (root mean square; 3% of r²SCAN's gap).", "lab_check": "Nothing that this method gives for defects in this film has been checked against measurements. Against six measured amorphous oxides with Sn or Mg, HSE06's gaps were on average 31% too narrow, and HISS's and DD-PBE0's 12 and 15% off (root mean squares). What follows is of the same method in oxides of In, Ga and Zn alone. We found no measured thermodynamic level or formation energy of this defect in an amorphous film, so those and their trends with composition are unchecked. In crystalline ZnO, r²SCAN makes H on an O site a shallow donor, as is observed. Five of hydrogen's harmonic wavenumbers in crystalline ZnO and In₂O₃ were 5.3% from measured ones in r²SCAN (root mean square, with the stretches' anharmonicity taken out), which just misses our bar of 5%. This defect's two were 8% low and 5% high. HSE06's gap of amorphous InGaZnO₄ is 21% under measured ones, and DD-PBE0's and HISS's are 8 to 9% over.", "cell": {"atoms": "In60 O90", "side_Å": 12.55, "film's_density_g/cm³": 7.01}, "site": "cell 6, site 63 (In4), an O that was chosen at random, apart from its cell's others", "that_O_in_the_perfect_film": {"its_metals_(and_how_many_O_each_has)": "In at 2.15 Å (6 O), In at 2.21 Å (6 O), In at 2.22 Å (6 O), In at 2.24 Å (5 O)", "Bader_charge_e": -1.29, "electron's_potential_energy_over_the_mean_at_O_eV": -0.09, "atoms_within_3.5_Å_xyz": "O 0.00 0.00 0.00; In 1.29 1.10 1.32; In 0.28 -0.06 -2.19; In 0.79 -2.02 0.46; In -2.18 0.50 -0.03; O -1.92 -0.23 -2.03; O 0.29 -2.15 -1.78; O 2.08 -0.81 1.85; O -1.66 2.44 -0.77; O 2.82 1.28 -0.42; O -0.15 1.43 2.78; O -0.72 -2.60 1.79; O 0.37 2.01 -2.52; O -2.93 -1.51 0.20; O 0.98 3.19 0.71; O 2.75 -2.08 -0.60"}, "cell's_gap_eV": {"r²SCAN": 0.96, "HSE06": 1.88, "DD-PBE0": 2.46, "HISS": 2.8, "HSE06, relaxed": 1.97}, "calculated_static_permittivity_in_the_correction": 16.6, "charges": [{"charge": "+1", "starting_structures": "28", "hydrogen_is": "H on metal", "hydrogen": [{"nearest_O_Å": 2.69, "its_metals": "In at 2.01 Å (5 O), In at 2.19 Å (5 O), In at 2.28 Å (5 O)", "Bader_charge_e": -0.52}], "from_the_chosen_site_Å": 0.33, "film's_change": {"furthest_move": "In by 0.55 Å", "move_over_0.5_Å": "1 In"}, "atoms_within_3.5_Å_xyz": "H 0.00 0.00 0.00; In 0.99 1.04 1.41; In -0.04 -0.10 -2.18; In 0.54 -2.14 0.56; O -0.02 -2.15 -1.61; O 1.74 -0.88 1.93; O 2.53 1.22 -0.33; O -2.20 -0.26 -1.89; In -3.00 0.60 -0.11; O 0.05 1.96 -2.41; O -1.98 2.36 -0.67; O -0.48 1.33 2.85; O -1.05 -2.51 1.83; O 0.66 3.11 0.80; O 2.47 -2.16 -0.50", "H's_wavenumbers_cm⁻¹": [1121, 720, 660], "formation_energy_eV": {"r²SCAN": 2.86, "HSE06": 2.78, "DD-PBE0": 3.05, "HISS": 3.44, "HSE06, relaxed": 2.83}, "of_which_the_images'_correction_in_r²SCAN_eV": 0.09, "to_add_for_a_free_energy_eV": {"for its H, against 0.05 bar of H₂": {"100 °C": 0.27}, "note": "Those two gases can't be in equilibrium together. In H₂, water sets a far lower potential for O, which wasn't calculated."}}, {"charge": "0", "starting_structures": "4, of which 4 gave electrons to the conduction band", "no_form": "r²SCAN found none here, and the hybrids weren't tried."}, {"charge": "−1", "starting_structures": "92, of which 75 gave electrons to the conduction band, 5 trapped their charge elsewhere in the film and 1 were passed over, as undoing such a form left the glass itself lower", "hydrogen_is": "H on metal", "hydrogen": [{"nearest_O_Å": 2.755, "its_metals": "In at 1.95 Å (5 O), In at 2.06 Å (5 O)", "Bader_charge_e": -0.52}], "trapped_electrons": {"of_the_highest_filled_level": "In with 4 O has 20% (and gains 0.70 e), In with 4 O has 11% (and gains 0.40 e)", "closest_of_those_metals": "In–In at 2.91 Å, against 3.69 in the perfect film"}, "from_the_chosen_site_Å": 0.51, "film's_change": {"furthest_move": "O by 1.95 Å", "move_over_0.5_Å": "4 O and 1 In", "bonds_broken": "5 In–O", "bonds_made": "4 In–O"}, "atoms_within_3.5_Å_xyz": "H 0.00 0.00 0.00; In 0.96 0.81 1.50; In 0.06 -0.29 -2.04; In 0.53 -2.46 0.73; O 2.55 1.05 -0.14; O 0.05 -2.33 -1.60; O -2.15 -0.54 -1.75; O 1.68 -1.12 2.05; O 0.06 1.77 -2.28; In -2.88 0.31 0.05; O -2.01 2.15 -0.52; O 0.64 2.90 0.88; O -0.49 1.13 2.96; In 1.44 2.85 -1.15; O 2.47 -2.42 -0.35", "H's_wavenumbers_cm⁻¹": [1254, 699, 632], "trapped_electrons'_Kohn–Sham_level_eV": {"r²SCAN": 0.29, "HSE06": -0.1, "DD-PBE0": -0.65, "HISS": -0.52, "HSE06, relaxed": -0.3}, "formation_energy_eV": {"r²SCAN": 5.42, "HSE06": 5.12, "DD-PBE0": 4.87, "HISS": 5.22, "HSE06, relaxed": 5.03}, "of_which_the_images'_correction_in_r²SCAN_eV": 0.02, "to_add_for_a_free_energy_eV": {"for its H, against 0.05 bar of H₂": {"100 °C": 0.27}, "note": "Those two gases can't be in equilibrium together. In H₂, water sets a far lower potential for O, which wasn't calculated."}}], "level_(+1/−1)_from_the_conduction_edge_eV": {"r²SCAN": 1.28, "HSE06": 1.17, "DD-PBE0": 0.91, "HISS": 0.89, "HSE06, relaxed": 1.1}, "stable_charge_at_the_conduction_edge,_before_any_hop": {"r²SCAN": "+1", "HSE06": "+1", "DD-PBE0": "+1", "HISS": "+1", "HSE06, relaxed": "+1"}, "those_methods_agree_on_it": true, "formation_energy_of_this_site's_vacancy_with_no_H,_before_any_settling_elsewhere,_by_charge_eV": {"+2": {"r²SCAN": 2.36, "HSE06": 2.44, "DD-PBE0": 2.95, "HISS": 3.65, "HSE06, relaxed": 2.52}, "0": {"r²SCAN": 3.82, "HSE06": 3.53, "DD-PBE0": 3.53, "HISS": 3.99, "HSE06, relaxed": 3.52}}, "energy_of_filling_it_from_H₂,_for_each_H,_with_electrons_at_the_conduction_edge_eV": {"from charge 0 to +1": {"r²SCAN": -0.96, "HSE06": -0.75, "DD-PBE0": -0.49, "HISS": -0.55, "HSE06, relaxed": -0.69}, "from charge +2 to +1": {"r²SCAN": 0.5, "HSE06": 0.35, "DD-PBE0": 0.1, "HISS": -0.21, "HSE06, relaxed": 0.31}}, "notes": ["At charge −1, in r²SCAN and HSE06, the highest filled level lies over the conduction edge or within 0.3 eV of it, so in a larger cell the band may take its electrons."], "note_on_the_runs": "A run of rough relaxations has up to four, with the time of all and the steps of the longest.", "run_times": ["rough r²SCAN relaxations of a search, in our DFT code, 60 runs (150 atoms): 62 to 2,752 s each on 4 vCPUs (AMD EPYC, AMD EPYC 9755, Intel Xeon).", "relaxations with a learned potential, and not DFT (150 atoms): 5 s on one shared H100.", "r²SCAN relaxation and single point, in our DFT code, 3 runs (150 atoms): 169 to 555 s each on 8 vCPUs (AMD EPYC, AMD EPYC 9755, Intel Xeon).", "single points in HSE06, DD-PBE0, HISS, with the search for lower states, in our DFT code (150 atoms): 947 s on 16 vCPUs (AMD EPYC).", "HSE06 relaxation and single point, in our DFT code (150 atoms): 607 s on 16 vCPUs (AMD EPYC).", "r²SCAN force constants by finite differences, in our DFT code, 3 runs (150 atoms): 231 to 370 s each on 8 vCPUs (AMD EPYC 9755, Intel Xeon).", "single points in HSE06, DD-PBE0, HISS, with the search for lower states, in our DFT code, 2 runs (150 atoms): 37 to 49 s each on one H100.", "HSE06 relaxation and single point, in our DFT code, 2 runs (150 atoms): 26 s each on one H100.", "the molecule O₂ in each method, in our DFT code (2 atoms): 202 s on 8 vCPUs (AMD EPYC).", "the molecule H₂ in each method, in our DFT code (2 atoms): 105 s on 8 vCPUs (AMD EPYC).", "single points in r²SCAN, HSE06, DD-PBE0, HISS, with the search for lower states, in our DFT code (150 atoms): 2,131 s on 32 vCPUs (AMD EPYC).", "single points in HSE06, with the search for lower states, in our DFT code (150 atoms): 726 s on 32 vCPUs (AMD EPYC)."]}